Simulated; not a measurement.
{"formula": "Cs2HfF6", "space_group": "P-3m1", "property": "the electronic and static permittivities, Born charges and optical vibrations at Γ", "method": {"name": "the dielectric response, starting from the crystal as relaxed in PBEsol", "program": "our DFT code", "run_in": "PBEsol", "as_run": ["Our DFT code calculated the response to a field and the vibrations at Γ by perturbation theory in PBEsol, for the relaxed crystal."], "by_quantity": ["birefringence: PBEsol, of the electrons alone, at long wavelengths; in size", "refractive index: PBEsol, of the electrons alone, at long wavelengths"], "in_general": "Perturbation theory gives the electronic permittivity and, except in most magnets, the Born charges. Where it can't take the ground state's functional, another stands in. Harmonic vibrations give the ions' part. Against measurements, r²SCAN's electronic permittivity was typically 5% off (HSE06's 2%), at worst 31% high or 66% low, and the top frequency 3%. Across 120 crystals, r²SCAN's static permittivity was typically 4% off below 20, and 21% above. Our DFT code gives the electrons' response and force constants. A repeat uses VASP. Our own scripts take slopes where runs give only forces or Berry phases, impose symmetry and sum rules, find the modes, and apply Gonze and Lee's formulas."}, "notes": ["Our DFT code calculated the response to a field and the vibrations at Γ by perturbation theory in PBEsol, for the relaxed crystal."], "structure": {"cell": {"a": 6.34, "c": 5}, "sites": [["Cs", "2d", "1/3", "2/3", 0.304], ["Hf", "1a", 0, 0, 0], ["F", "6i", 0.1522, 0.8478, 0.7785]], "relaxed_in": "PBEsol", "starting_structure": "a measured one from the Crystallography Open Database"}, "values": {"electronic_permittivity": 2.35, "static_permittivity": 8.9, "refractive_index": 1.532, "birefringence": 0.026, "lowest_optical_vibration_at_Γ_in_cm⁻¹": 50, "highest_vibration_at_Γ_without_the_longitudinal_shift_in_cm⁻¹": 572, "highest_vibration_at_Γ_with_the_longitudinal_shift_in_cm⁻¹": 572}, "notes_on_the_results": {"notes": ["Electronic permittivity ε∞, with the ions held: 2.37 in the plane of a and b and 2.29 along c, with a mean of 2.35. Well below the gap and above the vibrations, the mean gives a refractive index of 1.532, and the birefringence is 0.026, with the lower index for a field along c.", "Born charges in e, as means over directions: Cs +1.39, Hf +4.34, F −1.19 (principal values −1.89, −0.90 and −0.77).", "Static permittivity, with the ions free and the cell held: 8.70 in the plane of a and b and 9.36 along c, with a mean of 8.92. Of the 6.57 that the ions add to the mean, 3.06 comes from the vibration at 70 cm⁻¹ (kinetic energy 52% Cs, 24% F and 24% Hf), 1.66 from that at 56 cm⁻¹ (52% Cs, 28% Hf and 20% F) and 0.74 from that at 191 cm⁻¹ (72% F and 28% Hf). The polar vibrations' mean frequency, weighted by what each adds and taken over inverse squares, is 74 cm⁻¹.", "Optical vibrations at Γ, without the longitudinal shift, in cm⁻¹: 50, 56*, 59, 62 (×2), 69 (×2), 70* (×2), 129* (×2), 144, 158*, 191* (×2), 227 (×2), 238, 457*, 461* (×2), 469 (×2), 572. Those marked * are infrared-active. The lowest one's kinetic energy is 100% Cs, and the highest one's 100% F. With the field that a long polar wave brings, the polar vibrations reach 523 cm⁻¹ at most, so the highest frequency is still the 572 of one that isn't polar."]}, "run_times": {"this_calculation": ["Our DFT code, PBEsol DFPT Γ-point phonons, permittivity and Born charges with their ground state (9 atoms, 80 k-points): 2.7 min on 4 vCPUs (Intel Xeon)."]}}